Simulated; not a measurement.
{"formula": "SiC", "space_group": "F-43m", "property": "the optical frequencies, with the atoms that move in each", "method": {"name": "lattice dynamics at Γ, starting from the crystal as relaxed in B3LYP", "program": "our DFT code", "run_in": "B3LYP", "as_run": ["Our DFT code calculated the vibrations at Γ by perturbation theory in B3LYP, for the relaxed crystal."], "in_general": "The harmonic frequencies at the zone centre of the primitive cell are calculated in the ground state's own method and magnetic order, for a metal or an insulator. They leave out the longitudinal shift, anharmonicity and the rest of the zone, so they can't show that a crystal is stable. Against 15 or more crystals' measurements, r²SCAN's and HSE06's highest frequency was typically 2 or 3% off, more if soft. Our DFT code gives the force constants, or VASP the forces on displaced atoms, from which our own scripts take them. The scripts impose the crystal's symmetry and the acoustic sum rule, and find the modes."}, "notes": ["Our DFT code calculated the vibrations at Γ by perturbation theory in B3LYP, for the relaxed crystal."], "values": {"lowest_optical_vibration_at_Γ_in_cm⁻¹": 793, "highest_vibration_at_Γ_without_the_longitudinal_shift_in_cm⁻¹": 793}, "structure": {"cell": {"a": 4.375}, "sites": [["Si", "4a", 0, 0, 0], ["C", "4c", 0.25, 0.25, 0.25]], "relaxed_in": "B3LYP", "starting_structure": "a measured one from the Crystallography Open Database"}, "notes_on_the_results": {"notes": ["Optical vibrations at Γ in cm⁻¹: 793 (×3). Its kinetic energy is 70% C and 30% Si. In a polar crystal these are the transverse frequencies.", "Each element's frequency in cm⁻¹, if one of its atoms moved in every primitive cell, all in step, with the other atoms held, as a root mean square over sites and directions: Si 434 and C 664. That leaves out the forces between an atom and its own copies, the nearest 3.1 Å away, so an atom that moved alone could be far faster. The root mean square of all the frequencies at Γ, with the three acoustic ones as zero, is 561 cm⁻¹."]}, "run_times": {"this_calculation": ["Our DFT code, B3LYP DFPT Γ-point phonons with their ground state (2 atoms, 432 k-points): 10 s on 16 vCPUs (Intel Xeon)."]}}